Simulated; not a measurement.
{"formula": "Mg3VBr8", "space_group": "R-3m", "property": "band gap", "method": {"name": "HSE06, without phonons or spin–orbit coupling", "program": "dft", "known_error": "In our tests on 44 magnetic insulators of 3d metals, HSE06 missed the measured gap, mostly an edge of absorption, by 0.7 eV on average, and was usually too wide."}, "notes": ["Whether the gap is direct is judged in the zone of the magnetic cell, which is twice as large as the crystal's primitive cell and folds its bands.", "Excitations within a partly filled d shell can absorb light far below this gap.", "The remaining notes are on the crystal's structure and ground state.", "r²SCAN+U+rVV10 can choose the wrong magnetic order, or give one to a crystal that really has none."], "values": {"band_gap_eV": 4.26, "gap_type": "direct", "least_direct_gap_eV": 4.26, "sizes_of_the_largest_moments_within_atomic_spheres_μB": {"V": 2.59}}, "structure": {"cell": {"a": 7.638, "c": 18.792}, "sites": [["Mg", "9d", 0.5, 0, 0.5], ["V", "3b", 0, 0, 0.5], ["Br", "6c", 0, 0, 0.2465], ["Br", "18h", 0.1658, 0.8342, 0.5796]], "relaxed_in": "r²SCAN+U+rVV10 (U = 1 eV on V)", "starting_structure": "a calculated one from the Alexandria database"}, "ground_state": {"method": "r²SCAN+U+rVV10", "program": "dft", "energy_above_hull_meV_per_atom": 0, "band_gap_eV": 3.22, "magnetic_order": "antiferromagnetic"}, "notes_on_the_results": {"notes": ["The remaining notes are on the crystal's structure and ground state.", "The spins lie 7.6 Å or more apart and hardly couple, so they would be paramagnetic at all but the lowest temperatures."]}, "run_times": {"this_property": ["HSE06 single point with band energies (24 atoms, 8 k-points, bands at 4 k-points, spin-polarised): 48 s on 16 vCPUs (AMD EPYC)."]}}